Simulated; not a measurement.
{"formula": "Ga3Al7", "space_group": "C2/m", "property": "orbital make-up of the electronic states", "method": {"name": "r²SCAN, with Löwdin's projections of the states", "program": "our DFT code", "known_error": "In our tests on 61 crystals, our DFT code and VASP agreed within 0.05 eV on a centre and 1 point on a share nine times in ten, but another choice of orbitals often changes a share by 10 to 60% of itself, and typically moves a centre by 0.1 eV, or by 0.3 for an early metal's d and 0.7 for a metal's p."}, "notes": ["Our DFT code projects the states on free atoms' orbitals, made orthogonal by Löwdin's method, and our own script averages over energy, so counts and shares are approximate.", "A shell's centre is the mean energy of the middle 80% of its filled states, over all its element's atoms, and its marks are the means around their 10% and 90% points. Its count includes its share of the bonds, so a formally empty shell has one too.", "Energies are from the Fermi level, and states are counted down to −17 eV. A shell may have gaps between its marks, so its centre is a mean and needn't be a level. Weight in a distant band can pull a mark far out, and the centre too.", "Densities of states are of both spins, and are converged to about 5%, except beside narrow peaks and in dips. Those at the Fermi level are averaged over about 0.1 eV, so beside a steep edge they take in its tail.", "The rest of the states lies in shells that aren't named, such as most elements' outer s, or in no orbital, as between the atoms."], "structure": {"cell": {"a": 14.469, "b": 4.047, "c": 5.688, "beta": 103.04}, "sites": [["Ga", "2a", 0, 0, 0], ["Ga", "4i", 0.1965, 0, 0.6042], ["Al", "2c", 0, 0, 0.5], ["Al", "4i", 0.2009, 0, 0.1036], ["Al", "4i", 0.4003, 0, 0.1975], ["Al", "4i", 0.3992, 0, 0.6984]], "relaxed_in": "r²SCAN", "starting_structure": "a calculated one from the Alexandria database"}, "values": {"filled_shells": {"Ga 4s": {"electrons_per_atom": 1.1, "centre_eV": -5.83, "lower_mark_eV": -10.6, "upper_mark_eV": -1.1}, "Ga 4p": {"electrons_per_atom": 2.1, "centre_eV": -4.47, "lower_mark_eV": -9.1, "upper_mark_eV": -0.9}, "Al 3p": {"electrons_per_atom": 2.0, "centre_eV": -4.73, "lower_mark_eV": -9.6, "upper_mark_eV": -0.9}}, "states_at_the_fermi_level_per_eV_per_atom": 0.36, "mean_states_per_eV_per_atom_in_ranges_from_the_fermi_level": {"−1.5 to 0 eV": 0.35, "−0.3 to 0 eV": 0.37, "0 to 0.3 eV": 0.37, "0 to 1.5 eV": 0.38}, "shares_at_the_fermi_level_percent": {"Al 3p": 44, "Ga 4p": 19, "Ga 4s": 10, "the rest": 28}, "states_at_the_fermi_level_per_eV_per_atom_of_its_element": {"Ga 4s": 0.12, "Ga 4p": 0.23, "Al 3p": 0.22}}, "ground_state": {"method": "r²SCAN", "program": "our DFT code", "energy_above_hull_meV_per_atom": 61, "magnetic_order": "none"}, "notes_on_the_results": {"notes": ["Within 1.5 eV of the Fermi level the density of states, per eV and atom and averaged over about 0.1 eV, is highest (0.39) at the upper end of that range. Within 1.5 eV of the Fermi level it is lowest (0.33) at −0.75 eV."]}, "run_times": {"this_property": ["Our DFT code, r²SCAN single point with density of states (10 atoms, 567 k-points, 3,468-point k-mesh for the density of states): 31 s on 16 vCPUs (AMD EPYC)."]}}